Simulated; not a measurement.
{"formula": "C6H10N2O2", "space_group": "P-1", "property": "relaxed structure and formation energy", "method": {"name": "r²SCAN+rVV10", "program": "dft", "known_error": "On molecular and organic crystals with hydrogen in our tests, none with a Hubbard U, it put 14 formation energies 0.1 eV per atom below their measured enthalpies, and made volumes 5% too small, on average. Its competing phases and elements may have used any of our builds. Put on one zero, their energies agreed within 0.13 meV per atom in nine of ten, but about one magnetic run in fifty ended in another state."}, "notes": ["The hull is built from a list of measured and predicted phases of these elements, in the same method. Most of those were relaxed by a learned potential and then loosely by DFT, which in a few left the potential's cell as it was.", "The formation energy leaves out zero-point energy, which matters with so much hydrogen, and in our tests those of compounds rich in N–H bonds lay 0.06 to 0.19 eV per atom below their measured enthalpies.", "The cohesive energy is relative to free atoms, and not to free molecules.", "An organic compound can lie far above the hull and still keep, since its bonds change only over high barriers.", "The groups are judged by their atoms' distances, and leave out bonds to metals.", "A label such as C1 counts that element's sites, in the structure's order.", "The formation energy is relative to graphite, H₂ molecules, O₂ molecules and N₂ molecules.", "In a crystal of molecules, the gap in r²SCAN+rVV10 was typically 35 to 45% narrower than by G₀W₀ in our tests."], "structure": {"cell": {"a": 6.287, "b": 6.438, "c": 8.113, "alpha": 80.55, "beta": 78.62, "gamma": 89.25}, "sites": [["C", "2i", 0.0195, 0.2358, 0.2026], ["C", "2i", 0.0594, 0.1246, 0.6633], ["C", "2i", 0.1572, 0.9361, 0.7554], ["C", "2i", 0.2298, 0.1158, 0.2158], ["C", "2i", 0.3031, 0.751, 0.3577], ["C", "2i", 0.3929, 0.6557, 0.1983], ["H", "2i", 0.0073, 0.6573, 0.7043], ["H", "2i", 0.0275, 0.329, 0.0769], ["H", "2i", 0.2148, 0.6234, 0.4509], ["H", "2i", 0.1969, 0.9806, 0.8707], ["H", "2i", 0.3201, 0.0871, 0.0916], ["H", "2i", 0.3092, 0.8935, 0.6787], ["H", "2i", 0.3379, 0.1972, 0.2753], ["H", "2i", 0.3228, 0.4098, 0.7201], ["H", "2i", 0.3551, 0.5137, 0.9043], ["H", "2i", 0.4352, 0.8074, 0.4096], ["O", "2i", 0.1554, 0.2903, 0.5894], ["O", "2i", 0.2848, 0.6593, 0.0862], ["N", "2i", 0.1542, 0.9156, 0.3231], ["N", "2i", 0.4152, 0.436, 0.8049]], "relaxed_in": "r²SCAN+rVV10", "before_relaxation": {"source": "a measured one from the Crystallography Open Database", "space_group": "P-1", "cell": {"a": 6.353, "b": 6.528, "c": 8.372, "alpha": 80.3, "beta": 78.23, "gamma": 89.05}, "sites": [["C", "2i", 0.0124, 0.2313, 0.2122], ["C", "2i", 0.0675, 0.1278, 0.665], ["C", "2i", 0.1653, 0.9362, 0.7475], ["C", "2i", 0.2203, 0.1087, 0.2167], ["C", "2i", 0.2928, 0.7442, 0.35], ["C", "2i", 0.3863, 0.654, 0.1942], ["H", "2i", 0.0099, 0.6696, 0.6925], ["H", "2i", 0.0171, 0.3254, 0.0914], ["H", "2i", 0.2038, 0.6189, 0.4391], ["H", "2i", 0.2102, 0.9703, 0.8602], ["H", "2i", 0.3045, 0.0842, 0.094], ["H", "2i", 0.3092, 0.8955, 0.6665], ["H", "2i", 0.3312, 0.1814, 0.2748], ["H", "2i", 0.3382, 0.413, 0.7225], ["H", "2i", 0.362, 0.5085, 0.9031], ["H", "2i", 0.4222, 0.7998, 0.4013], ["O", "2i", 0.1641, 0.2915, 0.5948], ["O", "2i", 0.2832, 0.6594, 0.0834], ["N", "2i", 0.1454, 0.9083, 0.318], ["N", "2i", 0.4224, 0.4358, 0.8083]]}}, "values": {"formation_energy_eV_per_atom": -0.358, "energy_above_hull_meV_per_atom": 115, "cohesive_energy_eV_per_atom": 4.6, "band_gap_eV": 4.79, "gap_is_direct": false, "least_direct_gap_eV": 4.84, "density_g_per_cm3": 1.49, "volume_Å3_per_atom": 7.94, "magnetic_order": "none", "covalent_groups_of_non_metals_per_formula_unit": {"C6H10N2O2": 1}, "dimensions_of_bonding": 0, "is_polar": false, "nearest_neighbours_Å": {"H–N": 1.02, "C–H": 1.09, "C–O": 1.24, "C–N": 1.33}, "neighbours": {"C1 and C3": "2 H at 1.09 to 1.10 Å (107 to 108° apart) and 2 C at 1.51 to 1.54 Å (C–C–C 104 to 105°)", "C2 and C6": "1 O at 1.24 Å, 1 N at 1.33 to 1.35 Å and 1 C at 1.51 to 1.53 Å", "C4 and C5": "2 H at 1.09 to 1.10 Å (108 to 109° apart), 1 N at 1.43 to 1.46 Å and 1 C at 1.53 to 1.54 Å (N–C–C 104 to 111°)", "H1, H2, H3, H4, H5, H6, H7 and H10": "1 C at 1.09 to 1.10 Å", "H8 and H9": "1 N at 1.02 Å, facing 1 O at 1.85 to 1.89 Å (N–H···O 166 to 172°)", "O1 and O2": "1 C at 1.24 Å", "N1": "3 C (1 at 1.35, 1 at 1.43 and 1 at 1.46 Å)", "N2": "2 H at 1.02 Å (121° apart) and 1 C at 1.33 Å"}, "lowest_mixture_of_other_formulas": [{"formula": "NH3·H2O", "space_group": "Pbca", "share_of_atoms": 0.7, "formation_energy_eV_per_atom": -0.675}, {"formula": "C", "share_of_atoms": 0.3}], "energy_above_that_mixture_meV_per_atom": 115}, "measured": ["Measured at an unlisted temperature: a = 6.353 Å, b = 6.528 Å, c = 8.372 Å, α = 80.30°, β = 78.23° and γ = 89.05° (Chambrier et al., Crystal Growth & Design, 2011; COD 4500780). The relaxed volume is 5.2% smaller. In the measured cell, the relaxed fractional coordinates put every atom within 0.14 Å of its measured place."], "notes_on_the_results": {"notes": ["DFT reaches this structure both by itself and after a learned potential has taken the relaxation's first steps. No distortion of lower symmetry was looked for, except any that an order of spins or orbitals brings, so the crystal may be unstable against one.", "Its volume ends 5% smaller than in the measured structure from which it began. The calculation leaves out thermal and zero-point expansion.", "The strongest bonds, judged by their lengths, form separate C₆H₁₀O₂N₂ groups, and the shortest contact between those is H–O at 1.85 Å. Between atoms other than H it is O–N at 2.87 Å.", "Learned potentials relaxed some other structures of this formula and put them higher, and DFT didn't calculate them, so one may still be lower. The nearest are in space groups P2_1/c and Pca2_1, and are estimated to lie about 55 and 205 meV per atom higher.", "The relaxed crystal is itself among the listed phases, and the Materials Project or the COD lists a sample in its space group.", "No moments survive from a start with parallel spins.", "The band gap is indirect, from a point near k = (0.49, 0.27, 0.27) to a point near k = (−0.17, 0.48, 0.08). The least direct gap lies at the zone-boundary point k = (0.5, −0.5, 0). Here k is in the reciprocal axes of the conventional cell."]}, "run_times": {"relaxation_and_ground_state": ["The learned potential PET-MAD, first guess at the structure, which DFT may not use (40 atoms): 33 s on 4 vCPUs (AMD EPYC).", "r²SCAN+rVV10 single point, 2 runs (40 atoms, 32 k-points, spin-polarised): 10 to 11 s each on 16 vCPUs (AMD EPYC).", "r²SCAN+rVV10 relaxation, 5 runs (40 atoms): from 7 s (32 k-points, 2 steps) to 22 s (32 k-points, 12 steps) on 16 vCPUs, summing to 75 s.", "r²SCAN+rVV10 single point with band energies, 3 runs (40 atoms, 32 k-points): from 6 s (bands at 30 k-points) to 13 s (bands at 146 k-points) on 16 vCPUs (AMD EPYC), summing to 27 s.", "Together these used 35 vCPU-minutes."]}}